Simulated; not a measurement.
{"formula": "Ba2MgAs2", "space_group": "Cmc2_1", "property": "band gap", "method": {"name": "HSE06, without phonons or spin–orbit coupling, but for the values that name the coupling", "program": "dft", "known_error": "In our tests on 150 semiconductors to which it gave 1 to 4 eV, HSE06 missed the measured gap by 0.3 eV on average, and was up to about 1 eV too narrow in ionic ones."}, "notes": ["Coordinates of k are in the reciprocal axes of the conventional cell."], "values": {"band_gap_eV": 1.46, "gap_type": "indirect", "valence_top_at": "Γ", "conduction_bottom_at": "zone-boundary point k = (0, 1, 0)", "least_direct_gap_eV": 1.56, "least_direct_gap_at": "Γ", "band_gap_with_spin_orbit_eV": 1.42}, "structure": {"cell": {"a": 4.58, "b": 17.3, "c": 8.138}, "sites": [["Ba", "4a", 0, 0.0422, 0], ["Ba", "4a", 0, 0.2037, 0.3275], ["Mg", "4a", 0, 0.4072, 0.1411], ["As", "4a", 0, 0.168, 0.7135], ["As", "4a", 0, 0.4437, 0.8031]], "relaxed_in": "r²SCAN+rVV10", "starting_structure": "a calculated one from the Open Quantum Materials Database"}, "ground_state": {"method": "r²SCAN+rVV10", "program": "dft", "energy_above_hull_meV_per_atom": 0, "band_gap_eV": 1.17, "magnetic_order": "none"}, "notes_on_the_results": {"notes": ["The gap with spin–orbit coupling is HSE06's, less the 0.04 eV that the coupling takes from the gap in r²SCAN on this structure."]}, "run_times": {"this_property": ["HSE06 single point with band energies (10 atoms, 48 k-points, bands at 2 k-points): 43 s on 16 vCPUs (AMD EPYC).", "r²SCAN single point, 2 runs (10 atoms): 12 s (36 k-points) and 25 s (144 k-points) on 4 vCPUs (AMD EPYC).", "r²SCAN single point with band energies, 2 runs (10 atoms, 36 k-points): 18 s (bands at 17 k-points) and 36 s (bands at 62 k-points) on 4 vCPUs (AMD EPYC).", "r²SCAN+SOC single point with band energies (10 atoms, 36 k-points, with a search for the band edges over many further k-points): 55 s on 16 vCPUs (AMD EPYC).", "Together these used 32 vCPU-minutes.", "Of these, the runs added for a study of the band edges with spin–orbit coupling (methods run: r²SCAN, r²SCAN+SOC) used 21 vCPU-minutes.", "A calculation may also rest on runs that weren't added for it."]}}